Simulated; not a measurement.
{"formula": "Te2O5", "space_group": "P2_1", "property": "second-order optical susceptibility", "method": {"name": "r²SCAN perturbation theory to third order, for the electrons at low frequency with the ions held", "program": "The DFT code, with our own scripts for the figures over directions", "known_error": "In our tests on 17 crystals with gaps over 1.5 eV in r²SCAN, a main entry was typically 15% from the one measured with infrared light and at worst 3 times it, in NaNO₂, and small entries were far rougher."}, "notes": ["The response has local fields but no excitons, and keeps r²SCAN's own gap, which is about 2.4 eV on its k-mesh, though a mesh can miss the band edges.", "d is half of χ⁽²⁾, in Voigt's notation with x along a, y along b and z normal to both. Symmetry, and Kleinman's at low frequency, gives the entries that aren't listed, and all change sign in the inverted crystal.", "A powder's d is Kurtz and Perry's root mean square over orientations, which ignores phase matching. The largest d is a size, without its sign.", "The values leave out spin–orbit coupling.", "The remaining notes are on the crystal's structure and ground state.", "The gap in r²SCAN is typically 20 to 30% too narrow, by our tests."], "structure": {"cell": {"a": 5.411, "b": 4.73, "c": 8.028, "beta": 103.82}, "sites": [["Te", "2a", 0.1379, 0, 0.3785], ["Te", "2a", 0.2562, 0.3864, 0.0106], ["O", "2a", 0.0335, 0.6474, 0.0966], ["O", "2a", 0.1222, 0.347, 0.4884], ["O", "2a", 0.1676, 0.5795, 0.7931], ["O", "2a", 0.333, 0.2075, 0.2237], ["O", "2a", 0.4694, 0.1466, 0.9084]], "relaxed_in": "r²SCAN", "starting_structure": "a measured one from the Crystallography Open Database"}, "values": {"powder_d_pm_per_V": 15.2, "largest_d_with_pump_and_harmonic_polarised_alike_pm_per_V": 26.8, "light_polarised_for_that_d": "at θ = 53° from z and φ = 127° from x", "d_pm_per_V": {"d23": -12.3, "d22": -11.4, "d14": 11.1, "d16": -6.73}, "refractive_indices_for_light_polarised": {"at θ = 56° from z and φ = 0° from x": 1.92, "along b": 2.075, "at θ = 34° from z and φ = 180° from x": 2.198}, "miller_ratio_pm_per_V": 0.433}, "ground_state": {"method": "r²SCAN", "program": "dft", "energy_above_hull_meV_per_atom": 0, "magnetic_order": "none"}, "notes_on_the_results": {"notes": ["Miller's ratio is the powder's d over the cube of the mean linear susceptibility. The run bounds its own numerical error at 0.22 pm/V in an entry of d."]}, "run_times": {"this_property": ["r²SCAN DFPT Raman tensors and χ⁽²⁾ with their ground state (14 atoms, 75 k-points, 144-point k-mesh for the field's response in a reduced basis): 17 min on 16 vCPUs (AMD EPYC)."]}}